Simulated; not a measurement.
{"formula": "Ba2MgPd4Bi3", "space_group": "P-4m2", "property": "optical response and colour of a metal", "method": {"name": "r²SCAN+rVV10", "program": "dft", "known_error": "In our tests on 21 metals, its reflectance near 633 nm missed the measured one by 4 percentage points in the median, but by 19 to 28 in copper, TiN and AuAl₂, and in an earlier test by 38 in VN."}, "notes": ["The spectrum is that of independent particles, without local fields or spin–orbit coupling. The free electrons' damping isn't calculated, but taken as 0.1 eV. The transitions between bands are smeared by 0.1 eV, and their lifetimes, which would smooth peaks and dips, are left out.", "A reflectance is a flat surface's at normal incidence, and the colour is that of its mirror reflection in daylight. They and ε are means over polarisations. The film is free-standing and has that mean ε, and the sunlight is AM1.5G. The sphere is far smaller than the wavelength, and a value for a range is a mean over photon energy. The dip is the lowest clear local minimum from 390 to 750 nm, and its place is only rough.", "The lowest plasmon is taken as the first energy at which ε₁ rises through zero with an ε₂ under 2, or under 5 if that zero is sharp. The strongest peak of energy loss can lie far higher. Over 8 eV ε₁ often grazes zero, so the plasmon can be many eV wide, and another zero could have counted. Its energy hasn't been tested against measurement."], "structure": {"cell": {"a": 4.797, "c": 10.963}, "sites": [["Ba", "2g", 0, 0.5, 0.2596], ["Mg", "1a", 0, 0, 0], ["Pd", "1c", 0.5, 0.5, 0.5], ["Pd", "1d", 0, 0, 0.5], ["Pd", "2g", 0, 0.5, 0.8783], ["Bi", "1b", 0.5, 0.5, 0], ["Bi", "2g", 0, 0.5, 0.6263]], "relaxed_in": "r²SCAN+rVV10", "starting_structure": "a calculated one from the Alexandria database"}, "values": {"unscreened_plasma_energy_of_free_electrons_eV": 3.62, "least_unscreened_plasma_energy_over_polarisations_eV": 2.28, "polarisation_of_plasmon_and_onset": "across c", "lowest_plasmon_eV": 10.84, "interband_onset_eV": null, "reflectance_percent": {"450 nm": 34, "550 nm": 47, "633 nm": 56, "650 nm": 56}, "permittivity_at_633_nm": {"ε1": -4.3, "ε2": 10}, "dip_in_reflectance": {"wavelength_nm": 480, "reflectance_percent": 33}, "interband_ε2": {"0.5 eV": 56, "0.75 eV": 33, "1 eV": 21, "1.25 eV": 19, "1.5 eV": 18, "2 eV": 9.6, "3 eV": 8.3, "5 eV": 6.0}, "plasmonic_quality_−ε1/ε2_at_633_nm": 0.41, "colour_CIELAB": {"L*": 74, "a*": 5, "b*": 15, "C*": 16}, "sunlight_absorbed_by_an_opaque_piece_percent": 46, "daylight_through_a_10_nm_film_percent": 45, "width_of_hyperbolic_range_eV": 0.0, "absorption_of_a_small_sphere_in_water_um2_per_um3": {"400 to 700 nm": 25, "700 to 1350 nm": 7.6}, "mean_interband_ε2_from_800_to_2500_nm": 28}, "ground_state": {"method": "r²SCAN+rVV10", "program": "dft", "energy_above_hull_meV_per_atom": 54, "magnetic_order": "none"}, "notes_on_the_results": {"notes": ["The free electrons' plasma energy is 3.62 eV (4.1 across c and 2.3 along c). The plasmon is given for light polarised across c, where the crystal conducts best. That polarisation's ε₁ first rises through zero at 2.31 eV, but with an ε₂ of 9.9 that is too damped to count as a plasmon. The lowest zero that is sharp, or has little loss, is the plasmon at 10.84 eV. By axis, the lowest plasmons are: none under 8 eV (a zero at 2.31 eV is too damped) across c and 2.49 eV (a zero at 0.18 eV is too damped) along c.", "For light polarised across c, the ε₂ of the transitions between bands is already over 1 at 0.3 eV, the lowest energy that is looked at, so no onset is given. A clear window, in which it stays under 1 just above the plasmon, is looked for only where the plasmon lies under 5 eV.", "At 633 nm, by axis, ε is −1.3 + 12i across c and −10 + 7.5i along c. Depending on the polarisation, it reflects 47% across c and 72% along c, a contrast of 25 points.", "Between 0.5 and 5 eV, a small sphere of it in water absorbs with its most prominent peak at 2.30 eV, where its cross-section for each volume is 35 μm² per μm³ and ε is −2.9 + 3.9i for the polarisation that absorbs most. By 5 eV that cross-section has risen further, to 58. The sphere's plasmon needs ε₁ near −3.5 and a small ε₂.", "From 6.04 eV to 6.49 eV, ε₁ is negative for one polarisation and positive for another, and that is the widest of several such stretches. But to count as hyperbolic it has to be larger in size than ε₂ in both, and no such range is 0.05 eV wide. Within that stretch it comes nearest at 6.34 eV, where ε is −0.75 + 5.7i across c and 0.75 + 5.4i along c."]}, "run_times": {"this_property": ["r²SCAN+rVV10 single point with independent-particle optics (10 atoms, 256 k-points, 128-point k-mesh for the optics, 176 bands, k·p interpolation between the k-points): 2.7 min on 4 vCPUs (AMD EPYC)."]}}